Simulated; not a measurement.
{"material": "amorphous Mg₂Y₂O₅ on Ge", "family": "amorphous insulators on silicon, germanium and other cubic channels", "design": {"channel": "Ge", "host": "Y", "guest": "Mg", "share": 0.5, "nitrogen": 0}, "what": "one cell of amorphous Mg₂Y₂O₅", "formula": "Mg24Y24O60", "method": "Quenched from the melt with the learned potential PET-MAD, which also gave the vibrations, and relaxed with its cell in r²SCAN (our DFT code). The gap with vibrations is from one snapshot, so its difference from the gap at rest is noisy. A gap is at Γ. It passes over one filled level for every 20 anions, and up to as many empty ones that are spread over fewer than ten atoms. The optical permittivity is from r²SCAN in VASP.", "check_against_measurements": {"summary": "This method failed its check, against internal photoemission from one group on 12 channels and photoemission from seven groups on silicon. Between channels, a change in the insulator's conduction edge over the channel's valence edge was 0.68 eV off (root mean square), where 0.5 was allowed and predicting no change gives 0.70. A change of insulator was 0.69 eV off for electrons, against 0.64, and 0.87 for holes, against 0.92. Without silica, both were about twice as far off as predicting no change. Against internal photoemission, the conduction edges of insulators other than silica lay 0.5 eV too low on silicon, on average, and 0.5 eV too high on germanium. Barriers for holes were 0.7 eV too high on average, and Al₂O₃'s and HfO₂'s on silicon 0.9 to 2.3 eV too high. Nine of the alloy channels weren't compared, SiGe among them. The channel's gap, which the barrier for electrons subtracts, is unchecked, as are the density, the permittivity and the bonds.", "properties": {}}, "caveats": ["By our own rule, a cell is partly crystallised if its cations' strongest Bragg peak is over half a perfect crystal's. Glassy ones have 0.15 to 0.4 of it, and some lie between.", "The hybrid's gaps of these glasses can miss those of real films by about 2 eV either way. Silica's is 9.9 eV against a measured 8.9 (Afanas'ev and Stesmans, 2000)."], "quench_ps": 14.1, "partly_crystallised": false, "density_g_cm3": 4.134, "optical_permittivity_zz": 3.398, "gap_ev": {"r2scan": 4.045, "hse06": 4.994, "dielectric_dependent_pbe0": 6.123, "dielectric_dependent_pbe0_with_vibrations": 5.782}, "cations": {"Mg": {"anions_around": 4.208, "median_bond_angstrom": 1.999}, "Y": {"anions_around": 6.083, "median_bond_angstrom": 2.284}}, "largest_force_left_ev_angstrom": 0.018, "structure_from_learned_potential": {"lattice_angstrom": [[11.367, 0.0, 0.0], [0.0, 11.367, 0.0], [0.0, 0.0, 11.367]], "sites_fractional": [["O", 0.6501, 0.63, 0.0154], ["O", 0.2314, 0.7851, 0.249], ["Mg", 0.9898, 0.3857, 0.5646], ["O", 0.4584, 0.8304, 0.144], ["O", 0.7147, 0.6645, 0.2627], ["Y", 0.3885, 0.0482, 0.9056], ["O", 0.9616, 0.6118, 0.3785], ["Y", 0.6457, 0.476, 0.1305], ["O", 0.7173, 0.4283, 0.313], ["Mg", 0.2794, 0.1283, 0.6682], ["O", 0.0502, 0.3276, 0.4129], ["Y", 0.7981, 0.2221, 0.7277], ["O", 0.611, 0.6815, 0.7419], ["Y", 0.5323, 0.563, 0.8696], ["O", 0.4552, 0.974, 0.3546], ["Y", 0.8072, 0.9787, 0.2423], ["O", 0.1931, 0.5327, 0.5828], ["Y", 0.5975, 0.5761, 0.4021], ["Y", 0.2374, 0.1926, 0.157], ["O", 0.4867, 0.5086, 0.2349], ["O", 0.3855, 0.4474, 0.7788], ["O", 0.5572, 0.9483, 0.8698], ["Y", 0.0483, 0.666, 0.5499], ["Mg", 0.4861, 0.0035, 0.1837], ["Y", 0.2808, 0.7913, 0.0557], ["Mg", 0.0693, 0.1393, 0.5361], ["O", 0.9272, 0.9028, 0.8655], ["Y", 0.1153, 0.2851, 0.8397], ["Y", 0.1387, 0.9514, 0.3459], ["O", 0.9871, 0.0617, 0.4025], ["Mg", 0.1143, 0.4012, 0.275], ["Mg", 0.5753, 0.8948, 0.4556], ["Y", 0.0593, 0.6938, 0.2236], ["Mg", 0.6242, 0.2838, 0.9281], ["Mg", 0.9914, 0.0281, 0.7629], ["O", 0.8994, 0.0924, 0.6359], ["O", 0.3988, 0.4766, 0.4684], ["O", 0.7106, 0.3042, 0.0796], ["O", 0.0262, 0.1294, 0.9033], ["Mg", 0.6192, 0.7561, 0.1339], ["O", 0.2796, 0.3406, 0.285], ["O", 0.5306, 0.2318, 0.3394], ["Y", 0.2299, 0.8704, 0.7003], ["Mg", 0.8257, 0.7466, 0.386], ["O", 0.9127, 0.3399, 0.8527], ["O", 0.242, 0.9127, 0.9156], ["O", 0.8544, 0.6513, 0.8234], ["Mg", 0.886, 0.9727, 0.5111], ["Mg", 0.6512, 0.2043, 0.2091], ["O", 0.118, 0.7163, 0.7406], ["Mg", 0.38, 0.3139, 0.9014], ["O", 0.3655, 0.7192, 0.7152], ["O", 0.3741, 0.2308, 0.565], ["Mg", 0.4407, 0.3759, 0.3348], ["O", 0.1621, 0.0169, 0.1665], ["O", 0.7485, 0.9019, 0.4239], ["O", 0.9581, 0.8429, 0.3008], ["O", 0.0544, 0.769, 0.048], ["Y", 0.337, 0.4825, 0.1094], ["Mg", 0.9671, 0.7711, 0.7748], ["O", 0.6505, 0.4123, 0.7939], ["Y", 0.0446, 0.965, 0.0157], ["O", 0.9265, 0.8212, 0.6058], ["O", 0.5038, 0.206, 0.8304], ["Y", 0.7011, 0.279, 0.4496], ["O", 0.9493, 0.53, 0.6454], ["Mg", 0.4016, 0.126, 0.4213], ["Mg", 0.3918, 0.8165, 0.3063], ["O", 0.2054, 0.7901, 0.5081], ["Y", 0.2394, 0.5794, 0.8002], ["Y", 0.7503, 0.5139, 0.653], ["O", 0.5986, 0.9125, 0.6248], ["O", 0.4846, 0.7367, 0.4267], ["Mg", 0.0498, 0.4616, 0.0589], ["O", 0.2488, 0.3338, 0.019], ["Mg", 0.5587, 0.0601, 0.715], ["Mg", 0.499, 0.8311, 0.746], ["O", 0.7883, 0.1735, 0.312], ["Mg", 0.951, 0.5064, 0.8148], ["O", 0.9187, 0.0673, 0.1203], ["Mg", 0.688, 0.9933, 0.9801], ["O", 0.1338, 0.0291, 0.6599], ["O", 0.7528, 0.8559, 0.0804], ["O", 0.0253, 0.3054, 0.1571], ["O", 0.6436, 0.048, 0.1452], ["Y", 0.3439, 0.6509, 0.5346], ["O", 0.2256, 0.1107, 0.4187], ["O", 0.6353, 0.1872, 0.619], ["Y", 0.8807, 0.2223, 0.0178], ["O", 0.615, 0.4374, 0.5404], ["O", 0.2765, 0.1899, 0.8282], ["O", 0.4995, 0.4096, 0.0028], ["O", 0.7374, 0.6597, 0.5187], ["Y", 0.7379, 0.7931, 0.6556], ["O", 0.0997, 0.4833, 0.8931], ["O", 0.3855, 0.9906, 0.7073], ["Mg", 0.9589, 0.2047, 0.301], ["O", 0.1157, 0.2817, 0.6401], ["O", 0.9106, 0.5586, 0.1181], ["Mg", 0.8462, 0.5337, 0.2791], ["O", 0.3403, 0.6254, 0.9716], ["O", 0.7437, 0.1434, 0.8987], ["O", 0.3921, 0.1113, 0.0892], ["Y", 0.8482, 0.7098, 0.0061], ["O", 0.8287, 0.3429, 0.5805], ["Y", 0.2413, 0.3571, 0.5013], ["Y", 0.5055, 0.3345, 0.6648], ["O", 0.1588, 0.5317, 0.1745]]}, "structure_after_r2scan": {"lattice_angstrom": [[11.629, -0.144, -0.31], [-0.144, 11.429, -0.008], [-0.31, -0.008, 11.122]], "sites_fractional": [["O", 0.6227, 0.6207, 0.0375], ["O", 0.229, 0.7985, 0.2473], ["Mg", 0.9851, 0.3837, 0.5547], ["O", 0.4575, 0.8252, 0.1565], ["O", 0.7091, 0.68, 0.2809], ["Y", 0.3938, 0.0479, 0.9041], ["O", 0.9554, 0.6455, 0.3691], ["Y", 0.6198, 0.4612, 0.1412], ["O", 0.7221, 0.4427, 0.3172], ["Mg", 0.2829, 0.128, 0.6686], ["O", 0.0485, 0.328, 0.4049], ["Y", 0.8054, 0.2052, 0.7237], ["O", 0.6501, 0.7033, 0.807], ["Y", 0.5152, 0.5663, 0.8709], ["O", 0.4785, 0.9705, 0.3693], ["Y", 0.8021, 0.9732, 0.2353], ["O", 0.1929, 0.5352, 0.5832], ["Y", 0.5995, 0.5824, 0.4094], ["Y", 0.2619, 0.1784, 0.1681], ["O", 0.476, 0.5054, 0.248], ["O", 0.3764, 0.4413, 0.7719], ["O", 0.5515, 0.9545, 0.8725], ["Y", 0.0527, 0.6752, 0.5527], ["Mg", 0.4926, 0.9933, 0.1937], ["Y", 0.282, 0.7913, 0.0497], ["Mg", 0.0496, 0.1379, 0.5564], ["O", 0.9203, 0.8817, 0.8435], ["Y", 0.1139, 0.2726, 0.8584], ["Y", 0.1393, 0.96, 0.3244], ["O", 0.9969, 0.0639, 0.4018], ["Mg", 0.1087, 0.397, 0.261], ["Mg", 0.5932, 0.8861, 0.4711], ["Y", 0.0535, 0.7035, 0.2059], ["Mg", 0.6177, 0.2881, 0.9171], ["Mg", 0.0046, 0.0084, 0.7611], ["O", 0.9059, 0.0799, 0.6363], ["O", 0.3996, 0.4658, 0.4926], ["O", 0.6986, 0.3015, 0.0784], ["O", 0.0061, 0.12, 0.9002], ["Mg", 0.6122, 0.7579, 0.149], ["O", 0.2708, 0.3524, 0.2873], ["O", 0.5287, 0.2394, 0.3327], ["Y", 0.2512, 0.8692, 0.6939], ["Mg", 0.8201, 0.7459, 0.4222], ["O", 0.9073, 0.3419, 0.8484], ["O", 0.274, 0.8989, 0.8944], ["O", 0.8803, 0.6379, 0.8231], ["Mg", 0.8849, 0.9757, 0.4997], ["Mg", 0.6472, 0.1953, 0.2066], ["O", 0.1287, 0.72, 0.7426], ["Mg", 0.3741, 0.3112, 0.8977], ["O", 0.3947, 0.7059, 0.7234], ["O", 0.3618, 0.2285, 0.5553], ["Mg", 0.4306, 0.3748, 0.3491], ["O", 0.154, 0.026, 0.1382], ["O", 0.7517, 0.9044, 0.4093], ["O", 0.9741, 0.8751, 0.224], ["O", 0.0832, 0.7724, 0.0214], ["Y", 0.3212, 0.4792, 0.1123], ["Mg", 0.0183, 0.7455, 0.859], ["O", 0.6351, 0.4279, 0.7982], ["Y", 0.0065, 0.9628, 0.0373], ["O", 0.9235, 0.819, 0.5639], ["O", 0.4935, 0.2103, 0.8225], ["Y", 0.6994, 0.2862, 0.4469], ["O", 0.9517, 0.5294, 0.629], ["Mg", 0.4196, 0.1202, 0.4241], ["Mg", 0.3898, 0.822, 0.3203], ["O", 0.2183, 0.7822, 0.5099], ["Y", 0.2391, 0.571, 0.7952], ["Y", 0.7559, 0.5088, 0.6629], ["O", 0.6332, 0.9082, 0.6448], ["O", 0.4854, 0.7332, 0.4381], ["Mg", 0.0245, 0.4795, 0.0512], ["O", 0.2494, 0.3221, 0.0214], ["Mg", 0.5621, 0.0603, 0.716], ["Mg", 0.5306, 0.8239, 0.7577], ["O", 0.7826, 0.1728, 0.3214], ["Mg", 0.9657, 0.4961, 0.798], ["O", 0.9061, 0.0922, 0.1324], ["Mg", 0.6783, 0.9976, 0.9802], ["O", 0.1406, 0.0224, 0.6545], ["O", 0.7462, 0.8539, 0.0672], ["O", 0.9969, 0.3286, 0.142], ["O", 0.6417, 0.0397, 0.1455], ["Y", 0.3491, 0.6444, 0.5387], ["O", 0.2643, 0.0997, 0.3502], ["O", 0.6323, 0.1904, 0.6174], ["Y", 0.868, 0.2356, 0.0155], ["O", 0.62, 0.4385, 0.541], ["O", 0.268, 0.1813, 0.8316], ["O", 0.4842, 0.4093, 0.0032], ["O", 0.7292, 0.6644, 0.5494], ["Y", 0.7844, 0.8007, 0.6964], ["O", 0.1043, 0.4807, 0.8934], ["O", 0.3944, 0.9991, 0.6881], ["Mg", 0.9479, 0.2024, 0.2924], ["O", 0.1066, 0.2829, 0.6451], ["O", 0.8994, 0.5845, 0.1063], ["Mg", 0.8368, 0.5603, 0.2692], ["O", 0.336, 0.6207, 0.9721], ["O", 0.7301, 0.1452, 0.891], ["O", 0.4041, 0.0997, 0.0933], ["Y", 0.7847, 0.6915, 0.9774], ["O", 0.8302, 0.3362, 0.5857], ["Y", 0.2325, 0.3616, 0.5064], ["Y", 0.5007, 0.339, 0.6563], ["O", 0.147, 0.5376, 0.1685]]}, "run_times": ["r²SCAN and HSE06 on the channel's crystal in our DFT code (8 atoms): 44 s on 16 vCPUs (Intel Xeon).", "melt, quench and vibrations of the glass with PET-MAD, 6 runs (108 atoms): 1,428 to 1,977 s each on 4 vCPUs (AMD EPYC).", "r²SCAN relaxation of the glass in our DFT code, 6 runs (108 atoms): 84 to 479 s each on 16 vCPUs (AMD EPYC, Intel Xeon).", "levels of the glass in our DFT code, once with HSE06 and twice with dielectric-dependent PBE0, 6 runs (108 atoms): 195 to 563 s each on 16 vCPUs (AMD EPYC, Intel Xeon).", "melt and quench of the insulator on the channel with PET-MAD, 10 runs (239 atoms): 524 to 2,145 s each on 16 vCPUs (AMD EPYC, Intel Xeon).", "r²SCAN relaxation of the stack in our DFT code, 10 runs (239 atoms): 228 to 944 s each on 16 vCPUs (AMD EPYC, Intel Xeon)."]}